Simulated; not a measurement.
{"formula": "AgNO2", "space_group": "Imm2", "property": "spontaneous polarisation and its reversal", "method": {"name": "r²SCAN+rVV10, with a search for a non-polar structure from which the Berry phase could be followed, at 0 K", "program": "The DFT code, with our own scripts for that search", "known_error": "In our tests on eight crystals a second program repeated the reference's energy within about 4 meV per atom, but those references all had sound paths to their crystals, and lay less than 200 meV per atom above them."}, "notes": ["The reference was relaxed with its symmetry held, and is given with its own axes, origin and order of sites.", "The search went on to far references, which take a large shear, or a shift of over 1.2 Å for some atom or 0.56 Å as a root mean square.", "The remaining notes are on the crystal's structure and ground state.", "r²SCAN+rVV10 puts Cu's and Ag's filled d levels too high, so such a compound's gap is typically 0.8 to 1.5 eV too narrow, and can close."], "caution": "Some of these results are doubtful; see the notes after them.", "structure": {"cell": {"a": 3.159, "b": 6.336, "c": 5.115}, "sites": [["Ag", "2a", 0, 0, 0], ["N", "2a", 0, 0, 0.4414], ["O", "4d", 0, 0.1662, 0.5738]], "relaxed_in": "r²SCAN+rVV10", "starting_structure": "a measured one from the Crystallography Open Database"}, "values": {"spontaneous_polarisation_μC_per_cm2": null, "switching_barrier_upper_bound_meV_per_atom": null, "polar_well_depth_upper_bound_meV_per_atom": null, "ideal_switching_field_upper_bound_MV_per_cm": null, "reference_energy_above_the_crystal_meV_per_atom": 979, "reference_structure": {"space_group": "Immm", "cell": {"a": 2.618, "b": 6.451, "c": 8.503}, "sites": [["Ag", "2a", 0, 0, 0], ["N", "2d", 0.5, 0, 0.5], ["O", "4j", 0.5, 0, 0.361]]}}, "ground_state": {"method": "r²SCAN+rVV10", "program": "dft", "energy_above_hull_meV_per_atom": 103, "magnetic_order": "none"}, "notes_on_the_results": {"notes": ["No polarisation or barrier is given. The reference is a non-polar structure halfway to the reversed crystal, but it has no gap, or one under 0.15 eV, in r²SCAN+rVV10 (whose gaps are usually too narrow). Each atom is taken straight to a nearby place of its kind in the reversed copy, so routes on which a group turns far, and most on which layers slide, aren't tried.", "The reference lies so high that it says little of how firmly the crystal is polar, and no depth is given for the polar well.", "A far one, in space group C2/m, lies 1494 meV per atom above the crystal. It gives no polarisation, since it has no gap, or one under 0.15 eV, in r²SCAN+rVV10 (whose gaps are usually too narrow).", "The remaining notes are on the crystal's structure and ground state.", "Its volume ends 9% smaller and its cell's a ends 10% shorter than in the measured structure from which it began, which is beyond the usual error.", "The crystal's strongest bonds, judged by their lengths, formed chains before its relaxation, and now form a three-dimensional network."]}, "run_times": {"this_property": ["r²SCAN+rVV10 relaxation, 4 runs (4 atoms): from 8 s (168 k-points, 10 steps) to 14 s (576 k-points, 7 steps) on 4 vCPUs (AMD EPYC), summing to 41 s.", "r²SCAN+rVV10 relaxation, 3 runs (4 atoms): from 7 s (864 k-points, 6 steps) to 29 s (5,200 k-points, 7 steps) on 16 vCPUs (AMD EPYC), summing to 51 s.", "Together these used 16 vCPU-minutes."]}}